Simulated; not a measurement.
{"what": "Modifying a surface, as before an etch: OH replaced by Br, on a rearranged form of hydroxylated β-Ga₂O₃(010), with terminal OH and bridging OH", "coverage": "10 exchanges in the cell, which is 7.3 per nm², or 5 for each (1×1) cell of the unreconstructed face", "series": "The coverage changes, through 1, 3, 7 and 10 in the cell.", "method": "Plane-wave PAW DFT in our DFT code, with a smooth cutoff centred on 570 eV, a Γ-centred 2×2 mesh, a dipole correction, and Gaussian smearing of 0.02 eV, extrapolated to zero. Slabs and gases were relaxed in r²SCAN+rVV10. RPBE, rev-vdW-DF2 and HSE06 are single points on the r²SCAN+rVV10 structures and lattice, and of those only rev-vdW-DF2 has dispersion. The cell keeps the untreated lattice, so a modified layer can be strained. Energies have no zero-point, thermal or spin–orbit terms, and none is a barrier. Each slab's energy had a search for lower electronic states, spin-polarised ones included (a lighter one in HSE06). Each gas is the lowest of a few shapes, in each functional's own lowest spin, which needn't be the measured ground state.", "starting_surface": "Ga₄₈H₃₂O₈₈, over 137.4 Å². The slab was cut from the bulk crystal, with 6 planes, of which the lowest 2 are held. Water was split on it, at places that were sought with the learned potential PET-MAD and ranked in r²SCAN+rVV10. Its back has the same ending, which is held too. All that, and any count in its name, describes the surface as it was first made. A further search with nothing added, on learned potentials and then in DFT, found a rearranged form, which is the start here. Its energy against the first, in eV a cell, is -0.88 in r²SCAN+rVV10, +0.19 in RPBE and -0.45 in rev-vdW-DF2. Back bonds broken: 10 Ga–O. New ones: 11 Ga–O. It has 6 fewer OH and 3 more H₂O. Atoms other than H, N, O, S and halogens that lie over 1.2 Å from the first places that they best match: 7 Ga (up to 1.9 Å). A real surface needn't have this form.", "search": "Basin hopping with short anneals, on the learned potentials PET-MAD-XS and PET-MAD-S (1.6), which have no spin, tried 9,556 structures, with the added atoms on the surface, in its bonds and beneath it. From the lowest, 200 more were tried on another learned potential. The lowest from a search that began on the surface as it was first made was a start and a candidate too. The lowest structures at a neighbouring coverage (after a further search) and with other added elements were also tried here, first on a learned potential. The surface's own atoms could move, but none was added or lost beyond the exchange, which fixes only the net composition. A structure didn't count if a molecule had come off (but for a hydride that hydrogen bonds hold), if two like added atoms had bonded, if one lay among the held atoms, or if it stood over 6 Å above the starting top. DFT calculated 22 of them and relaxed 16, with PET-MAD-S choosing the optimiser's steps. The lowest in this cell needn't be the real surface's form, nor one that it can reach.", "known_errors": "This surface's values haven't been checked against measurements. On elemental metals, r²SCAN+rVV10 overbound 14 measured adatoms by a mean 12% of their bonds (0.41 eV), and RPBE erred by 5%. Against nine measured enthalpies of reactions among main-group gases, the bare electronic energies were off by a mean 2% (0.16 eV) in r²SCAN+rVV10, 8% in RPBE, 5% in rev-vdW-DF2 and 2% in HSE06. Against four of tungsten's fluorides, which also lack spin–orbit coupling, r²SCAN+rVV10 overbound by a mean 7% (0.9 eV). Removal energies haven't been checked against measurements, and aren't etch rates. They can jump by several eV between coverages, with how well the hole heals. Of about 1,600 whose remaining atoms another calculation also reached, a fifth were over 10% lower with the rest in its lowest known form. RPBE's removal energies can be far below the others'. In one test each on Si, TiN and HfO₂, relaxing the slabs in RPBE at its own volume raised them by 1, 5 and 19% (up to 0.65 eV), which closed under a fifth of that difference. A second search, twice as hard and from another seed, ended over 0.05 eV a cell above or below the first in 3 of 78 plain overlayers, and in 33 of 76 rebuilt layers. Those 33 differed by a median 3% of the mean reaction energy (0.04 eV), and four by over 10%. On the same structures and one k-point, VASP differed from our DFT code by a mean 0.7% in both 173 reaction energies (0.01 eV) and 100 removal energies (0.03 eV). Lower structures can still have been missed. A rebuilt layer's shift of levels depends on the structure that its search ended in, which all the methods share. In 76 such layers a second search moved it by a mean 22% (0.24 eV) in r²SCAN+rVV10, and by up to 2 eV, with a change of sign. It moved 78 plain overlayers' shifts by a mean 4%, and seven of those by 0.05 to 0.5 eV.", "lowest_structure_in_r²SCAN+rVV10": "Back bonds broken in the cell, besides those of the atoms that were exchanged: 9 (1 of them to the starting surface's bridging OH, NHₓ or F). Added atoms that lie beneath a neighbour: 0. Atoms other than H, N, O, S and halogens that lie over 1.2 Å from the starting places that they best match: 7 Ga (up to 1.9 Å). New bonds among the surface's own atoms: 6 Ga–O. These changes count from the rearranged start. Of the back bonds of the surface as it was first made it breaks fewer (none), so some may only undo that rearrangement. New bonds to the starting surface's terminal groups aren't counted, though those can take part. The starting surface had 3 H₂O more.", "reaction_energies_eV (negative is downhill)": [{"reaction": "OH(surface) + HBr(g) → Br(surface) + H₂O(g)", "mean_from_the_starting_surface": {"r²SCAN+rVV10": -0.2, "RPBE": -0.16, "rev-vdW-DF2": -0.22, "HSE06": -0.18}, "methods_on_its_sign": "they agree", "mean_from_7_to_10_in_the_cell": {"r²SCAN+rVV10": 0.22, "RPBE": 0.39, "rev-vdW-DF2": 0.2, "HSE06": 0.28}}, {"reaction": "OH(surface) + 1/2 Br₂(g) → Br(surface) + 1/2 O₂(g) + 1/2 H₂(g)", "mean_from_the_starting_surface": {"r²SCAN+rVV10": 1.76, "RPBE": 1.72, "rev-vdW-DF2": 1.76, "HSE06": 1.89}, "methods_on_its_sign": "they agree"}], "taking_off_an_atom": {"about": "The energy to take one atom of the surface into the gas, alone or with ligands from within 5 Å. PET-MAD-S ranked up to 12 unlike atoms that have enough within that reach, mostly with only their own and the nearest others, and DFT relaxed what the easiest of those left behind. That had no further search, so each value is an upper bound on its reaction's energy in this cell. A lone atom was taken from a modified site. Bonds and moves are net changes, since a like atom can drop into the hole. Only these products were tried.", "from_this_surface": [{"leaves_as": "GaBr₃(g)", "its_unpaired_electrons_in_r²SCAN+rVV10": 0, "energy_eV": {"r²SCAN+rVV10": 3.39, "RPBE": 0.11, "rev-vdW-DF2": 2.65, "HSE06": 1.96}, "methods_on_the_sign": "they agree", "bonds_cut": {"Ga–O": 4, "Ga–Br": 2}, "net_bonds_gained_by_the_rest": {"Ga–O": 1}, "its_ligands": "It had 1 of its 3 ligands, and took 2 from other atoms.", "atoms_tried": 12, "largest_move_of_the_rest_Å": 1.68}]}, "the_modified_layer": {"about": "All in r²SCAN+rVV10, as means over each group. For the surface's own atoms, two numbers are the values before and after the modification. Bonds are judged by distance. A back bond joins two of the starting surface's atoms, other than H and terminal groups, and counts as broken once it's 25% longer or another atom has gone into it. ICOHP (more negative for a stronger covalent bond, and not a bond energy) and the bond order ICOBI come from our DFT code's own, still provisional projection, and compare only between bonds of the same elements. Bader's charges are left out where their basins are in doubt. Löwdin's depend on the projection, and show only trends.", "added_atoms": [{"atoms": "8 Br, bonded to 1 Ga", "height_over_those_Å": 1.89, "Bader_charge_e": -0.54, "Löwdin_charge_e": -0.19, "Br–Ga": {"length_Å": 2.362, "range_Å": [2.28, 2.5], "ICOHP_eV": -5.92, "ICOBI": 0.82}}, {"atoms": "2 Br, bonded to 2 Ga", "height_over_those_Å": 1.61, "Bader_charge_e": -0.46, "Löwdin_charge_e": 0.04, "Br–Ga": {"length_Å": 2.461, "range_Å": [2.35, 2.65], "ICOHP_eV": -4.44, "ICOBI": 0.61}}], "lowest_and_highest_added_atom_over_the_starting_top_Å": [-1.38, 0.35], "mean_distance_to_the_nearest_like_added_atom_Å": {"Br": 3.55}, "the_surface's_atoms": [{"atoms": "7 Ga, bonded to 1 Br of the added atoms", "rise_Å": 0.07, "Bader_charge_e": [1.99, 1.85], "change_of_Löwdin_charge_e": -0.18, "back_bonds_an_atom": {"before": 4.4, "kept": 2.4, "broken": 0.9, "lost_in_the_exchange": 1.1, "new": {"O": 0.7}}, "kept_back_bonds": {"to": "O", "length_Å": [1.904, 1.884], "ICOHP_eV": [-5.36, -5.39], "ICOBI": [0.541, 0.551]}}, {"atoms": "1 Ga, bonded to 2 Br of the added atoms", "rise_Å": 0.09, "Bader_charge_e": [2.03, 1.72], "change_of_Löwdin_charge_e": -0.3, "back_bonds_an_atom": {"before": 6.0, "kept": 2.0, "broken": 2.0, "lost_in_the_exchange": 2.0}, "kept_back_bonds": {"to": "O", "length_Å": [1.97, 1.809], "ICOHP_eV": [-4.44, -6.13], "ICOBI": [0.422, 0.643]}}, {"atoms": "1 Ga, bonded to 3 Br of the added atoms", "rise_Å": 0.38, "Bader_charge_e": [1.94, 1.74], "change_of_Löwdin_charge_e": -0.39, "back_bonds_an_atom": {"before": 3.0, "kept": 2.0, "broken": 1.0, "new": {"O": 1.0}}, "kept_back_bonds": {"to": "O", "length_Å": [1.817, 1.921], "ICOHP_eV": [-6.48, -4.91], "ICOBI": [0.679, 0.51]}}], "broken_back_bonds_in_the_cell": 9}, "levels_eV": {"about": "The edges are the highest filled and lowest empty levels on the mesh, from the vacuum over the top face. The whole slab's are often states of its untreated back, so the upper half's take only levels with a third or more of their weight above about the starting slab's middle, and can jump by 1 eV or more as a level crosses that share. They are a thin slab's, which may be surface states, and aren't the bulk's ionisation energy or electron affinity.", "edges": {"r²SCAN+rVV10": {"before": {"whole_slab": [-6.31, -2.84], "upper_half": [-6.39, -2.84]}, "after": {"whole_slab": [-7.22, -4.73], "upper_half": [-7.22, -4.73]}}, "HSE06": {"before": {"whole_slab": [-7.13, -2.46], "upper_half": [-7.17, -2.46]}, "after": {"whole_slab": [-7.71, -4.38], "upper_half": [-7.71, -4.38]}}}, "rise_of_the_vacuum_level_over_the_held_atoms'_potential": {"r²SCAN+rVV10": 2.02, "RPBE": 1.96, "rev-vdW-DF2": 1.86, "HSE06": 2.05}}, "other_structures": {"others_that_r²SCAN+rVV10_relaxed_to_within_0.01_to_0.2_eV_a_cell": 3, "some_with_other_sites_or_bonds (which needn't be the next lowest)": [{"r²SCAN+rVV10_energy_above_this_one_eV_a_cell": 3.14, "added_atoms": "5 Br bonded to 1 Ga; 4 Br bonded to 2 Ga; 1 Br held by hydrogen bonds alone. Broken bonds of the surface's own: 0. New ones: 1."}]}, "structure": {"about": "Relaxed in r²SCAN+rVV10, in Cartesian Å, and without its 104 deepest atoms.", "cell": [[11.595, 0.0, 0.0], [-2.913, 11.854, 0.0], [0.0, 0.0, 31.0]], "added": ["Br 10.04 0.34 14.12", "Br 3.46 3.94 13.84", "Br 0.55 7.95 13.84", "Br 3.67 11.74 13.78", "Br 4.72 7.85 13.74", "Br 7.15 3.83 13.68", "Br 2.99 0.12 13.65", "Br -0.88 3.89 13.57", "Br 8.70 9.75 12.48", "Br 8.73 6.42 12.40"], "others": ["H 3.13 6.34 12.46", "H 6.16 2.47 12.43", "H 6.06 5.54 12.43", "H -0.02 5.58 12.42", "H 0.30 2.38 12.38", "H 2.42 9.47 12.37", "Ga 10.07 0.93 11.92", "Ga 8.87 3.82 11.89", "Ga 4.34 10.78 11.82", "Ga -1.08 10.97 11.80", "Ga 4.24 1.10 11.79", "O 0.14 1.76 11.64", "O 2.83 5.95 11.62", "O 5.79 2.06 11.60", "O 5.81 5.96 11.58", "Ga 5.59 7.89 11.56", "O 0.10 6.00 11.55", "Ga 3.02 4.02 11.55", "Ga -0.01 7.90 11.55", "O 5.85 9.78 11.54", "O 8.63 2.00 11.54", "O 2.87 9.64 11.52", "O 0.19 9.77 11.41", "O 2.82 2.14 11.41", "O 10.14 0.01 10.29", "O 4.36 0.05 10.27", "O 4.35 11.79 10.25", "O 9.92 4.08 10.24", "Ga 7.22 1.87 10.23", "O -1.39 11.81 10.20", "O 7.39 3.88 10.20", "Ga 1.40 1.89 10.17", "O 1.55 3.91 10.16", "Ga 8.69 7.11 10.16", "O 7.07 8.02 10.15", "Ga -0.04 4.85 10.13", "Ga 7.14 9.99 10.13", "Ga 1.53 9.97 10.12", "Ga 5.83 4.83 10.12", "Ga 2.88 7.00 10.11", "O -1.28 7.92 10.08", "O 4.19 4.05 10.06", "O 1.31 7.95 10.06", "O 4.48 7.84 10.04"]}, "run_times": ["r²SCAN+rVV10 relaxation of the starting surface in our DFT code, with other functionals' single points, 2 runs (168 atoms): 1,103 to 1,606 s each on 16 vCPUs (AMD EPYC, Intel Xeon Platinum 8488C).", "r²SCAN+rVV10 relaxations of a gas in our DFT code, with other functionals' single points, 6 runs (2 to 4 atoms): 29 to 800 s each on 8 vCPUs (AMD EPYC, Intel Xeon).", "relaxations with the treatment undone, on the learned potential PET-MAD-S (1.6): 647 s on 16 vCPUs (AMD EPYC 9755).", "HSE06 single points in our DFT code, from r²SCAN+rVV10's states, 2 runs (158 to 168 atoms): 64 to 93 s each on one H100.", "basin hopping on the learned potentials PET-MAD-XS and PET-MAD-S (1.6), 4 runs (158 atoms): 5,020 to 6,942 s each on 16 vCPUs (AMD EPYC, Intel Xeon).", "random changes to structures, with no calculation: 11 s on 4 vCPUs (Intel Xeon).", "relaxations with a learned potential, and not DFT, 2 runs (158 atoms): 4 to 19 s each on one shared H100.", "r²SCAN+rVV10 relaxations of a coverage's candidates in our DFT code, with other functionals' single points (158 atoms): 6,758 s on 16 vCPUs (AMD EPYC 9755).", "r²SCAN+rVV10 relaxations of the surfaces that products leave behind, in our DFT code, with other functionals' single points (154 atoms): 2,755 s on 16 vCPUs (AMD EPYC 9755)."]}